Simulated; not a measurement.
{"property": "XPS core-level shifts at a defect", "host": "monoclinic HfO₂", "formula": "HfO2", "space_group": "P2_1/c", "defect": "Al on a site of Hf next to Nb on a site of Hf", "symbol": "Al_Hf–Nb_Hf(0)", "charge": 0, "series": ["Core-level shifts of Al in monoclinic HfO₂", "Core-level shifts of Nb in monoclinic HfO₂", "Core-level shifts of the host's atoms around a guest on a site of Hf next to Nb on a site of Hf in monoclinic HfO₂"], "method": "Every value is calculated by DFT, and not measured, in the plane-wave PAW program VASP 6.6.1. The cell has 144 sites, on a lattice from r²SCAN in our DFT code, with one mean-value k-point, a cutoff of 410 eV and the PAW files Al_GW, Hf_sv_GW, Nb_sv and O. The start is the lowest state of this charge in an earlier search of many sites, shapes and spins, in r²SCAN and HSE06. Its relaxation is in the meta-GGA r²SCAN, as a closed shell. That state's bonds, charges and core levels are used to choose at most three atoms, within 5.5 Å of the defect. On that structure, r²SCAN, the screened hybrid HSE06 and the GGA PBEsol give each one's binding energy as the difference of two total energies (ΔSCF), without and with a whole core hole. Its electron leaves the cell, the valence electrons relax, and the atoms and the other core electrons are held. The hole has no spin, and there is no spin–orbit coupling. Such an energy holds a constant of the PAW file, so only its shift is given, from a reference in the same supercell. Our own code aligns each cell with the perfect one by its far atoms' core levels, and takes out the potential of a charged defect's images, as Kumagai and Oba's point charges (Phys. Rev. B 89, 195205) in the crystal's calculated static permittivity. Bader charges are from critic2, with the smooth valence density summed in the whole density's basins, so they can differ from all-electron ones. The warm-ups start from neutral atoms' density, which in a charged cell draws a harmless warning from VASP's mixer (BRMIX).", "definitions": "A positive shift is to a higher binding energy. It's that between two peaks of one sample, with one Fermi level, in the limit of few defects. A defect that moves the Fermi level also moves all the peaks together, which isn't counted. A charged defect's own potential is counted, with no screening by free carriers or by a nearby defect of the other sign. The initial-state part is from the Kohn–Sham core level in the ground state, and the screening part is the rest, which is negative where the electrons screen the hole better than at the reference. The final state is the one that an SCF with a closed shell reached, and there are no satellites, widths or intensities. Few atoms lie beside a dilute defect, so a shift doesn't show that its peak could be seen. A small v is a vacancy.", "lab_check": "This method missed its lab check, whose mark was a mean miss of 25%. On 36 shifts of a host's atom with one or two known bonds changed, r²SCAN's mean miss was 0.63 eV, or 56% of the measured shifts' mean size (59% in HSE06 and 52% in PBEsol). Of the 34 that were measured at 0.3 eV or more, it gave 33 the right sign and 1 almost no shift, but it gave the smaller shift of Si–H in silicon the wrong sign. All are lines of O, C, Si, Ge or As, so no metal's line was checked, and none was measured at a lone defect in a bulk crystal. They are of the same bond at a surface, at an interface or in a film, where its strain, screening and charge differ. Our shift was too large in 13 of the 14 where our defect was charged (mostly O–H), and too small in 15 of the 22 where it was neutral. On 6 shifts between two forms of a guest, mostly in heavily doped or implanted samples, r²SCAN's mean miss was 2.55 eV (89%), with every sign right. Most of that miss is from two shifts in SiO₂ between forms of opposite charge, which it made about 2.5 times too large.", "known_error": "In our tests in r²SCAN, a cell about twice as large moved 35 shifts at 16 charged defects by a mean 0.02 eV (1.5% of their mean size) and at most 0.08, and 12 shifts at 6 neutral ones by a mean 0.04 eV (6%) and at most 0.15, at a deep defect in silicon. A cutoff of 600 eV with harder PAW files for the light elements moved 20 shifts by a mean 0.01 eV (0.7%). Like atoms' core levels in the perfect cells differ by up to 0.04 eV, and mostly by under 0.01, so a shift of under 0.1 eV means little. Searching 61 defects again, with three times the random moves, found a lower state at 7 of their 183 stable charges (4%).", "notes": ["In our tests on a few gas molecules, the frozen core of this PAW file for Al put two Al 2p shifts a mean 0.15 eV (12%) off all-electron ΔSCF's in PySCF."], "lines": [{"line": "Al 2p", "atom": "Al1", "which": "the defect's own Al", "neighbours_in_r²SCAN": "6 O at 1.85 to 2.07 Å", "Bader_charge_in_r²SCAN_e": 2.52, "against": "the line of Al_Hf(-1) in the same crystal", "shift_eV": {"r²SCAN": 0.13, "HSE06": 0.13, "PBEsol": 0.13}, "agreement_between_methods": "The three methods agree on the sign. They span 0.00 eV, or 0% of their mean size.", "parts_in_r²SCAN_eV": {"initial_state": 0.14, "screening": -0.01}, "alignment_and_images_included_in_r²SCAN_eV": 0.2, "reference_sites_in_r²SCAN": [{"neighbours": "6 O at 1.85 to 2.12 Å", "Bader_charge_e": 2.52}]}, {"line": "Nb 3d", "atom": "Nb2", "which": "the defect's own Nb", "neighbours_in_r²SCAN": "7 O at 1.93 to 2.31 Å", "Bader_charge_in_r²SCAN_e": 2.82, "against": "the line of Nb_Hf(+1) in the same crystal", "shift_eV": {"r²SCAN": -0.45, "HSE06": -0.47, "PBEsol": -0.43}, "agreement_between_methods": "The three methods agree on the sign. They span 0.04 eV, or 9% of their mean size.", "parts_in_r²SCAN_eV": {"initial_state": -0.47, "screening": 0.02}, "alignment_and_images_included_in_r²SCAN_eV": -0.27, "reference_sites_in_r²SCAN": [{"neighbours": "7 O at 1.93 to 2.24 Å", "Bader_charge_e": 2.83}]}, {"line": "O 1s", "atom": "O8", "which": "the O whose bonds the defect changes most, or one of several such, which is on or near a site of its own, 2.0 Å from the nearest part of the defect", "neighbours_in_r²SCAN": "1 Al at 2.02 Å, 1 Nb at 2.05 Å and 1 Hf at 2.13 Å", "Bader_charge_in_r²SCAN_e": -1.33, "against": "the line of O on the same kind of site in the perfect crystal", "shift_eV": {"r²SCAN": -0.03, "HSE06": -0.02, "PBEsol": -0.04}, "shift_from_the_mean_line_of_all_its_sites_eV": {"r²SCAN": -0.27, "HSE06": -0.28, "PBEsol": -0.28}, "agreement_between_methods": "The three methods agree that it's within 0.1 eV of zero. They span 0.02 eV.", "parts_in_r²SCAN_eV": {"initial_state": 0.2, "screening": -0.23}, "alignment_and_images_included_in_r²SCAN_eV": -0.07, "reference_sites_in_r²SCAN": [{"share": 0.5, "neighbours": "4 Hf at 2.14 to 2.25 Å", "Bader_charge_e": -1.35, "shift_from_the_mean_eV": 0.24}, {"is_this_atom's": true, "share": 0.5, "neighbours": "3 Hf at 2.04 to 2.14 Å", "Bader_charge_e": -1.29, "shift_from_the_mean_eV": -0.24}]}], "structure_in_r²SCAN": {"shape": "One Al lies on a 7-fold site of Hf, with 6 O at 1.85 to 2.07 Å. One Nb lies on a 7-fold site of Hf, with 7 O at 1.93 to 2.31 Å. Those two atoms are 3.57 Å apart.", "largest_force_eV_per_Å": 0.02, "triplet_above_the_closed_shell_at_this_structure_and_k_point_eV": 3.89, "nearest_and_most_shifted_atoms": {"columns": "atom, x, y and z (Å from the defect's middle), Bader charge (e), and initial-state shift (eV; Al 2p, Hf 4f, Nb 3d and O 1s) from its own site in the perfect crystal, or for one of the defect's own atoms from its reference", "rows": ["Al1 -0.156 -1.093 1.401 +2.52 +0.14", "Nb2 0.156 1.093 -1.401 +2.82 -0.47", "O3 1.417 -2.066 1.503 -1.39 -0.30", "O4 0.506 -0.329 3.038 -1.37 -0.23", "O5 1.333 -0.257 -2.124 -1.23 +0.65", "O6 -1.494 0.315 -0.695 -1.23 -0.09", "O7 1.766 2.235 -1.103 -1.25 +0.43", "O8 0.772 0.422 0.434 -1.33 +0.20", "O9 -0.911 -2.215 -0.114 -1.43 -0.26", "O10 -1.720 0.051 2.041 -1.43 -0.32", "O11 -1.275 -2.506 2.412 -1.40 -0.19", "O12 -0.468 2.582 -2.754 -1.32 +0.21", "O13 -0.911 0.124 -3.093 -1.31 +0.15", "O14 -0.894 2.756 -0.195 -1.33 -0.09", "Hf15 2.199 -1.410 3.375 +2.65 -0.13", "Hf16 2.536 1.558 0.775 +2.66 +0.25"]}, "references": {"Al_Hf(-1)": "One Al lies on a 7-fold site of Hf, with 6 O at 1.85 to 2.12 Å.", "Nb_Hf(+1)": "One Nb lies on a 7-fold site of Hf, with 7 O at 1.93 to 2.24 Å."}, "primitive_cell_Å": ["5.1136 0.0000 -0.0068", "0.0000 5.1816 0.0000", "-0.8647 0.0000 5.2237"], "supercell_matrix": [[-1, 2, -1], [1, 2, 1], [2, -1, -1]], "nearest_image_Å": 12.4}, "run_times": ["r²SCAN relaxation in VASP, with core levels and a triplet's single point, 3 runs (144 atoms): 535 to 909 s each on 16 vCPUs (AMD EPYC).", "r²SCAN relaxation of the perfect cell in VASP, with core levels and Bader charges (144 atoms): 341 s on 16 vCPUs (AMD EPYC).", "r²SCAN single point in VASP, and its Bader charges in critic2, 4 runs (144 atoms): 180 to 274 s each on 16 vCPUs (AMD EPYC, Intel Xeon).", "r²SCAN single points without a core hole and with each, in VASP, from a semilocal warm-up, 4 runs (144 atoms): 285 to 1,437 s each on 16 vCPUs (AMD EPYC, Intel Xeon).", "HSE06 single point without a core hole, in VASP, from a semilocal warm-up, 4 runs (144 atoms): 1,096 to 2,230 s each on 16 vCPUs (AMD EPYC, Intel Xeon).", "HSE06 single point with a core hole, in VASP, from a semilocal warm-up, 7 runs (144 atoms): 1,254 to 2,315 s each on 16 vCPUs (AMD EPYC, Intel Xeon).", "PBEsol single points without a core hole and with each, in VASP, from a semilocal warm-up, 4 runs (144 atoms): 357 to 713 s each on 16 vCPUs (AMD EPYC, Intel Xeon).", "PBEsol single point without a core hole, in VASP, from a semilocal warm-up (144 atoms): 222 s on 16 vCPUs (AMD EPYC)."]}